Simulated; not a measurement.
{"formula": "Na3LiZr3Se8", "space_group": "R-3m", "property": "spin–orbit splittings at the band edges", "method": {"name": "r²SCAN with spin–orbit coupling", "program": "dft", "known_error": "In our tests on 11 semiconductors with no atom heavier than tellurium, r²SCAN's split-off energies were typically 5% under the measured ones (in Carrier and Wei, arXiv:cond-mat/0403409), while its gaps are usually too narrow, and its spin splittings have had only one test against measurement (Sakano et al., arXiv:1205.3005)."}, "notes": ["The bands, and so the gap, were made self-consistent with spin–orbit coupling, with no atom moved.", "The crystal has an inversion, which with time reversal keeps every level twofold, so no band's spins are split."], "values": {"r²SCAN_gap_without_the_coupling_eV": 0.74, "r²SCAN_gap_with_the_coupling_eV": 0.73, "valence_top_at": "Γ", "conduction_bottom_at": "Γ", "valence_spin_splitting_meV": 0, "valence_spin_splitting_coefficient_α_eV_Å": 0, "conduction_spin_splitting_meV": 0, "conduction_spin_splitting_coefficient_α_eV_Å": 0}, "structure": {"cell": {"a": 7.798, "c": 20.748}, "sites": [["Na", "9d", 0.5, 0, 0.5], ["Li", "3a", 0, 0, 0], ["Zr", "9e", 0.5, 0, 0], ["Se", "6c", 0, 0, 0.2576], ["Se", "18h", 0.1612, 0.8388, 0.5944]], "relaxed_in": "r²SCAN", "starting_structure": "a calculated one from the Alexandria database"}, "ground_state": {"method": "r²SCAN", "program": "dft", "energy_above_hull_meV_per_atom": 57, "magnetic_order": "none"}, "notes_on_the_results": {"notes": ["Without the coupling, the conduction edge at Γ has three levels within 26 meV. With it, the second pair of levels there lies under 1 meV higher than the first, and the third 27 meV higher. The closest fit to one threefold level has a split-off energy of 1.2 meV. That doesn't count as a value, since unrelated levels can fit so small an energy by chance.", "Without the coupling, the valence edge isn't a threefold level that lies clear of the other bands, so it gets no split-off energy.", "The remaining notes are on the crystal's structure and ground state.", "At its size, the gap in r²SCAN is typically 20 to 40% too narrow, by our tests, and can be under half the real one."]}, "run_times": {"this_property": ["r²SCAN+SOC single point with band energies (15 atoms, 50 k-points, with a search for the band edges over many further k-points): 9 s on 16 vCPUs (AMD EPYC)."]}}